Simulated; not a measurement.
{"material": "amorphous Zn₄₈Sn₃₅Ga₁₇ oxide", "nominal_atomic_percent": {"Ga": 6.98, "O": 58.93, "Sn": 14.37, "Zn": 19.71}, "how_its_cells_were_made": "The learned potential PET-MAD-S 1.6 cooled 6 melts of about 100 atoms (starting temperature 3300 to 3700 K) at 73 to 82 K/ps, with its pressure corrected to DFT's, to 45% of their starting temperature, and then to 300 K in a few ps. VASP, in r²SCAN+rVV10 without spin, then relaxed each glass's atoms and volume at 0 K. Springs kept the hot anions from pairing. So fast a quench leaves more disorder than a real glass has, and the composition may really crystallise or unmix.", "cell": "Number 3 of 6. One cell's values scatter about the glass's.", "atoms_in_the_cell": {"Ga": 6, "O": 59, "Sn": 15, "Zn": 20}, "structure": {"method": "A learned potential's quench, last relaxed in r²SCAN+rVV10 by our DFT code.", "cubic_cell_side_angstrom": 10.769, "positions_angstrom": {"Ga": [[0.13, 3.09, 10.76], [4.47, 4.19, 6.59], [7.3, 8.15, 2.48], [0.34, 5.31, 2.86], [7.76, 2.22, 5.46], [2.63, 5.75, 0.54]], "O": [[9.8, 6.71, 5.55], [9.22, 4.87, 3.64], [3.85, 8.09, 7.88], [7.26, 3.07, 3.86], [6.97, 6.53, 6.9], [1.95, 7.34, 10.73], [3.38, 4.15, 3.03], [7.03, 1.11, 6.7], [6.9, 10.64, 3.98], [5.52, 5.43, 3.81], [4.27, 1.24, 7.76], [0.41, 3.36, 3.39], [4.37, 10.66, 4.83], [7.31, 6.48, 1.58], [1.32, 6.37, 7.56], [9.77, 0.47, 7.49], [9.48, 9.31, 4.87], [6.19, 0.31, 0.96], [9.34, 1.64, 4.53], [3.54, 2.03, 10.7], [3.69, 9.52, 10.67], [5.88, 7.53, 9.94], [1.25, 3.51, 9.36], [7.0, 10.23, 9.44], [4.86, 2.95, 5.28], [7.29, 7.5, 4.16], [1.93, 0.89, 5.06], [6.14, 3.95, 1.34], [6.79, 2.15, 9.95], [9.54, 10.21, 10.4], [9.2, 8.53, 7.53], [3.37, 10.17, 2.49], [10.27, 6.98, 2.17], [9.45, 4.01, 1.03], [3.56, 7.95, 4.7], [4.71, 1.81, 2.51], [9.44, 2.28, 9.76], [1.47, 6.08, 4.11], [5.81, 4.01, 7.84], [9.68, 7.29, 10.32], [5.68, 8.79, 1.92], [0.95, 1.93, 1.15], [1.25, 4.78, 1.24], [3.67, 5.69, 5.91], [1.31, 8.8, 3.16], [3.54, 6.81, 1.96], [1.78, 0.6, 9.16], [2.93, 3.49, 7.32], [8.64, 9.29, 1.99], [7.4, 5.19, 9.89], [4.1, 5.14, 10.44], [1.12, 9.73, 0.75], [8.67, 1.36, 1.83], [6.76, 9.08, 6.77], [9.56, 5.42, 8.12], [1.49, 8.96, 5.95], [0.17, 3.37, 6.47], [0.8, 8.84, 8.63], [8.35, 3.58, 6.62]], "Sn": [[10.42, 7.22, 8.43], [5.85, 5.77, 0.31], [5.3, 3.49, 3.34], [3.52, 6.04, 3.85], [5.3, 10.71, 2.84], [9.2, 2.95, 2.89], [2.86, 2.21, 8.86], [10.21, 8.71, 0.87], [2.59, 8.58, 1.5], [5.67, 9.38, 10.68], [2.54, 9.82, 4.4], [8.08, 0.73, 10.76], [7.59, 4.97, 7.9], [8.21, 7.92, 5.85], [2.67, 7.39, 6.48]], "Zn": [[9.83, 2.42, 7.79], [8.8, 10.64, 3.54], [1.27, 4.48, 7.65], [6.0, 1.98, 8.15], [9.11, 5.95, 0.81], [7.44, 5.63, 3.62], [6.01, 10.46, 5.76], [10.6, 9.82, 6.45], [0.54, 2.17, 5.0], [0.08, 10.62, 9.06], [8.05, 10.27, 7.8], [9.86, 4.83, 5.76], [5.75, 7.76, 7.88], [2.06, 3.07, 2.2], [0.02, 7.74, 4.17], [3.65, 1.5, 5.88], [2.59, 8.67, 9.27], [2.15, 0.62, 0.37], [5.29, 2.26, 0.56], [7.9, 3.52, 10.71]]}}, "density": {"method": "The volume that VASP's r²SCAN+rVV10 gave after the learned potential's quench.", "known_error": "It was 4% from the measured density (root mean square) in 45 oxide glasses and dense films.", "g_per_cm3": 5.92}, "thermal_conductivity": {"method": "Calculated by the harmonic theory of Allen and Feldman, in r²SCAN+rVV10 without spin, by our plane-wave PAW DFT code. That relaxed the cell's atoms again at its volume, to 0.003 eV/Å, and found its force constants by perturbation theory, at 500 eV and Γ. They were interpolated to 4×4×4 wavevectors, with the long-ranged forces of the Born charges. A mode's diffusivity sums its couplings to the others by the heat flux, and we gave that sum's delta function a Gaussian's standard deviation of 1 meV, which is four spacings of the lower half of the modes. The modes have Bose–Einstein statistics, and the structure is frozen at every temperature. Anharmonicity, the long free paths of sound waves, any electrons' heat and a film's interfaces are left out.", "known_error": "It usually reads low, and it failed its check on films. For about 55 bulk oxide glasses at room temperature, it gave a median 0.8 of the measured value, and 0.65 to 1.1 for eight in ten. About a quarter of those were measured as diffusivities, which we multiplied by our own heat capacities. For 19 oxide and nitride films the median was 0.8 too, but that range was 0.5 to 1.6, and it predicted the changes between one laboratory's films no better than assuming none. In–Zn and In–Ga–Zn oxides read 0.45 to 0.75, and no oxide of Hf or Zr could be checked. Other temperatures are nearly unchecked, and the cold values can be much lower still, as Si₃N₄'s was at 100 K.", "at_300_k_w_per_m_k": 0.82, "along_x_y_and_z_at_300_k_w_per_m_k": [0.82, 0.843, 0.799], "by_temperature_w_per_m_k": {"100 K": 0.485, "150 K": 0.623, "200 K": 0.714, "250 K": 0.777, "300 K": 0.82, "400 K": 0.873, "500 K": 0.902, "600 K": 0.919}}, "dielectric_response": {"method": "Perturbation theory in r²SCAN+rVV10 by our DFT code, on a shifted 2×2×2 mesh, with the ions' part from the harmonic modes at Γ. One soft mode can dominate that part in a cell.", "known_error": "These weren't themselves checked against measurements. In 356 oxide cells both constants were a median 2% above those of a method in VASP, whose static constant erred by about 25% against measured oxides. That one was 1.6 to 1.8 times too high for five of nine films with much La or Zr, and only 0.4 to 0.6 of the four highest measured constants, those of Nb₂O₅, SrTa₂O₆, LaLuO₃ and a bismuth borate.", "electronic_dielectric_constant": 4.09, "static_dielectric_constant": 15.9, "mean_born_charges_e": {"Ga": 2.92, "O": -2.03, "Sn": 3.92, "Zn": 2.18}}, "run_times": ["r²SCAN+rVV10 relaxation, perturbation theory with a field and Allen–Feldman sums in our DFT code (100 atoms): 612 s on 16 vCPUs (AMD EPYC)."]}